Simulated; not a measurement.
{"formula": "PrPS", "space_group": "Pnma", "property": "lattice thermal conductivity", "of": {"temperature_K": 600}, "method": {"name": "the phonons' Boltzmann equation with three-phonon, four-phonon and isotope scattering, and wave-like tunnelling between branches, on forces from r²SCAN", "program": "Our DFT code, phono3py 4.13 and FourPhonon 1.3, with our own scripts for the force constants", "known_error": "In our test of r²SCAN near 300 K on 44 crystals that are bonded in three dimensions, it lay typically 13% above single crystals' measured values and 50% above polycrystals', and one in ten was off by a factor of 2."}, "notes": ["The crystal is taken as perfectly ordered, and any mixing of its elements on one kind of site, as in a solid solution, would usually lower the conductivity, and greatly if their masses differ widely.", "The conductivity is a mean over directions, for the perfect lattice as it is at 0 K, whether or not that survives to this temperature.", "The force constants were fitted to the forces in 58 randomly displaced supercells, with Born charges found by perturbation theory in our DFT code with r²SCAN.", "The strongest bonds set the cubic forces' share, which says little of a loosely held atom.", "The carriers' medians are weighted by the heat that each mode carries, and that of the free path needn't be the product of the other two. These medians follow whichever modes still carry the heat, so more scattering can raise them.", "The carriers' speed along a direction is only its part that way, and the figures that name no direction are of the mean.", "Branches are counted from the lowest at each wavevector.", "The phonons' mesh has 243 wavevectors, and a listed mode's share of the heat is that of all its equivalent wavevectors together. The modes nearest Γ also stand for the longer waves that the mesh misses, so their shares, and those of the lowest frequencies, depend on the mesh.", "Tunnelling between branches is in the conductivity, and is left out of the shares of the heat and of the medians.", "The 4f levels of Pr, which scatter phonons and hold heat in a real crystal, are left out.", "An element's sites are numbered in the order in which the structure lists them.", "Wavevectors q are in the reciprocal axes of the conventional cell.", "Our tests of these vibrations against measurement had no crystal with a partly filled 4f shell in the core.", "The remaining notes are on the crystal's structure and ground state.", "Pr is calculated as trivalent, with its 4f electrons held in the core, so their moment and levels are left out. Its PAW file is pslibrary's, regenerated with an added f projector that was set by agreement with VASP."], "caution": "The crystal's structure or ground state is in some doubt; see the notes after the results.", "values": {"conductivity_W_per_m_K": 2.9, "conductivity_by_axis_W_per_m_K": {"a": 2.9, "b": 4.0, "c": 1.7}, "isotopically_pure_conductivity_W_per_m_K": 2.9, "conductivity_in_100_nm_grains_W_per_m_K": 2.2, "conductivity_by_axis_within_one_100_nm_grain_W_per_m_K": {"a": 2.3, "b": 3.2, "c": 1.2}, "frequency_below_which_heat_is_carried_in_100_nm_grains_cm-1": {"50%": 71, "90%": 150}, "percent_of_heat_by_the_lowest_three_branches_in_100_nm_grains": 41, "lattice_thermal_diffusivity_mm2_per_s": 1.6, "isochoric_heat_capacity_MJ_per_m3_K": 1.79, "heat_carriers": {"median_free_path_nm": 19, "median_speed_km_per_s": 2.6, "median_lifetime_ps": 6.6, "percent_of_heat_capacity_that_carries_half_the_heat": 1.5}, "heat_carriers_along_the_best_direction": {"median_speed_km_per_s": 2.0, "median_lifetime_ps": 5.7, "percent_of_heat_capacity_that_carries_half_the_heat": 1.3}, "heat_carriers_along_the_worst_direction": {"median_speed_km_per_s": 1.9, "median_lifetime_ps": 9.8, "percent_of_heat_capacity_that_carries_half_the_heat": 0.33}, "frequency_below_which_heat_is_carried_cm-1": {"50%": 62, "90%": 141}, "percent_of_heat_by_frequency_cm-1": {"0 to 20": 10, "20 to 40": 17, "40 to 60": 22, "60 to 80": 19, "80 to 100": 10, "100 to 120": 6, "120 to 140": 5, "140 to 160": 4, "160 to 180": 1, "180 to 200": 1, "over 200": 5}, "percent_of_heat_by_branch": {"1": 20, "2": 18, "3": 11, "4": 5, "5": 8, "6": 4, "7 to 72": 33}, "modes_that_carry_the_most_heat": [{"branch": 5, "at": "q = (1/9, 1/9, 1/3)", "equivalent_wavevectors": 8, "frequency_cm-1": 57, "speed_km_per_s": 4.6, "lifetime_ps": 9.8, "percent_of_heat": 2.8}, {"branch": 3, "at": "q = (1/9, 1/9, 0)", "equivalent_wavevectors": 4, "frequency_cm-1": 49, "speed_km_per_s": 5.0, "lifetime_ps": 13, "percent_of_heat": 2.4}, {"branch": 2, "at": "q = (0, 1/9, 0)", "equivalent_wavevectors": 2, "frequency_cm-1": 20, "speed_km_per_s": 3.0, "lifetime_ps": 56, "percent_of_heat": 2.2}, {"branch": 2, "at": "q = (1/9, 0, 0)", "equivalent_wavevectors": 2, "frequency_cm-1": 19, "speed_km_per_s": 2.8, "lifetime_ps": 60, "percent_of_heat": 2.1}, {"branch": 1, "at": "q = (1/9, 1/9, 1/3)", "equivalent_wavevectors": 8, "frequency_cm-1": 34, "speed_km_per_s": 2.9, "lifetime_ps": 18, "percent_of_heat": 2.0}, {"branch": 5, "at": "q = (0, 1/9, 1/3)", "equivalent_wavevectors": 4, "frequency_cm-1": 48, "speed_km_per_s": 4.9, "lifetime_ps": 10, "percent_of_heat": 1.9}, {"branch": 2, "at": "q = (0, 1/9, 1/3)", "equivalent_wavevectors": 4, "frequency_cm-1": 32, "speed_km_per_s": 3.3, "lifetime_ps": 21, "percent_of_heat": 1.8}, {"branch": 1, "at": "q = (1/9, 0, 1/3)", "equivalent_wavevectors": 4, "frequency_cm-1": 26, "speed_km_per_s": 2.7, "lifetime_ps": 30, "percent_of_heat": 1.8}], "heat_capacity_weighted_anharmonic_linewidth_percent_of_frequency": 2.2, "cubic_forces_at_classical_thermal_displacements_percent_of_harmonic": 24, "four_phonon_percent_of_heat_carrying_phonons_scattering": 8, "tunnelling_percent_of_conductivity": 8}, "structure": {"cell": {"a": 5.638, "b": 5.562, "c": 17.316}, "sites": [["Pr", "4c", 0.0175, 0.25, 0.1372], ["Pr", "4c", 0.4828, 0.25, 0.8517], ["P", "8d", 0.1926, 0.0467, 0.5028], ["S", "4c", 0.016, 0.25, 0.3105], ["S", "4c", 0.487, 0.25, 0.6822]], "relaxed_in": "r²SCAN", "starting_structure": "a calculated one from the Materials Project"}, "ground_state": {"method": "r²SCAN", "program": "our DFT code", "energy_above_hull_meV_per_atom": 0, "magnetic_order_without_4f_moments": "none"}, "notes_on_the_results": {"notes": ["The conductivity would be 9% higher without four-phonon scattering, and unchanged in the relaxation-time approximation.", "Our own correction for the longest sound waves, which phono3py's mesh samples poorly, gives 11% of the conductivity.", "The grains' walls are taken to scatter every phonon. The conductivity in grains includes 0.22 W/(m K) of tunnelling, which was calculated again with the walls' scattering added to the modes' widths. The values by axis within one grain include tunnelling.", "Tunnelling isn't calculated again for the mean values without four-phonon scattering and with one isotope of each element, but is held at 0.22 W/(m K).", "By the fitted force constants, the lowest optical mode at Γ is 45 cm⁻¹, moving the atoms mostly along b, with 81% of its kinetic energy on Pr (41% on Pr1 and 40% on Pr2) and 18% on S; and the lowest mode of the waves that double the cell, at q = (0, 0, 1/2), is 26 cm⁻¹, moving the atoms mostly along a, with 71% of its kinetic energy on Pr (36% on Pr1 and 35% on Pr2), 15% on S and 13% on P. Under 40 cm⁻¹ the fit can be off by tens of cm⁻¹, and can hide a weak instability. A mode can be low because its atoms are heavy, so these shares needn't show which atom is held most loosely.", "A separate calculation of its harmonic spectrum, by frozen waves, found no imaginary mode at its own wavevectors.", "The remaining notes are on the crystal's structure and ground state.", "Learned potentials relaxed some other structures of this formula and put them higher, and DFT didn't calculate them, so one may still be lower.", "In r²SCAN, a gap as narrow as this crystal's is often half the real one, or less."]}, "run_times": {"this_property": ["Drawing of randomly displaced supercells: 2 s on 4 vCPUs (AMD EPYC).", "Our DFT code, r²SCAN single point, 62 runs: from 31 s (72 atoms, 16 k-points) to 3.2 min (120 atoms, 16 k-points) on 16 vCPUs, summing to 78 min.", "Our DFT code, r²SCAN DFPT permittivity and Born charges with their ground state (24 atoms, 50 k-points, 6×6×6 k-mesh for the field's response in a reduced basis): 6.5 min on 16 vCPUs (AMD EPYC).", "phono3py and FourPhonon, phonon Boltzmann transport with three-phonon scattering and randomly sampled four-phonon processes, after a fit of force constants to given forces (24 atoms, 243 three-phonon q-points): 7.1 min on 16 vCPUs (AMD EPYC).", "Together these used 24 vCPU-hours."]}}